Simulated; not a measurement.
{"formula": "Zr2Rh6C", "space_group": "Fm-3m", "property": "optical response and colour of a metal", "method": {"name": "r²SCAN", "program": "dft", "known_error": "In our tests on 21 metals, its reflectance near 633 nm missed the measured one by 4 percentage points in the median, but by 19 to 28 in copper, TiN and AuAl₂, and in an earlier test by 38 in VN."}, "notes": ["The spectrum is that of independent particles, without local fields or spin–orbit coupling. The free electrons' damping isn't calculated, but taken as 0.1 eV. The transitions between bands are smeared by 0.1 eV, and their lifetimes, which would smooth peaks and dips, are left out.", "A reflectance is a flat surface's at normal incidence, and the colour is that of its mirror reflection in daylight. They and ε are means over polarisations. The film is free-standing and has that mean ε, and the sunlight is AM1.5G. The sphere is far smaller than the wavelength, and a value for a range is a mean over photon energy. The dip is the lowest clear local minimum from 390 to 750 nm, and its place is only rough.", "The lowest plasmon is taken as the first energy at which ε₁ rises through zero with an ε₂ under 2, or under 5 if that zero is sharp. The strongest peak of energy loss can lie far higher. Over 8 eV ε₁ often grazes zero, so the plasmon can be many eV wide, and another zero could have counted. Its energy hasn't been tested against measurement."], "values": {"unscreened_plasma_energy_of_free_electrons_eV": 4.19, "lowest_plasmon_eV": 9.91, "interband_onset_eV": null, "reflectance_percent": {"450 nm": 54, "550 nm": 49, "633 nm": 53, "650 nm": 54}, "permittivity_at_633_nm": {"ε1": 8.9, "ε2": 24}, "dip_in_reflectance": {"wavelength_nm": 550, "reflectance_percent": 49}, "interband_ε2": {"0.5 eV": 41, "0.75 eV": 29, "1 eV": 21, "1.25 eV": 13, "1.5 eV": 25, "2 eV": 23, "3 eV": 30, "5 eV": 11}, "colour_CIELAB": {"L*": 76, "a*": 3, "b*": -3, "C*": 5}, "sunlight_absorbed_by_an_opaque_piece_percent": 46, "daylight_through_a_10_nm_film_percent": 20, "absorption_of_a_small_sphere_in_water_um2_per_um3": {"400 to 700 nm": 7.7, "700 to 1350 nm": 4.1}, "mean_interband_ε2_from_800_to_2500_nm": 24}, "structure": {"cell": {"a": 7.999}, "sites": [["Zr", "8c", 0.25, 0.25, 0.25], ["Rh", "24e", 0.2538, 0, 0], ["C", "4a", 0, 0, 0]], "relaxed_in": "r²SCAN", "starting_structure": "a calculated one, made by putting other elements into a structure from the Materials Project or the Crystallography Open Database and relaxing it with the learned potential PET-OMat"}, "ground_state": {"method": "r²SCAN", "program": "dft", "energy_above_hull_meV_per_atom": 0, "magnetic_order": "none"}, "notes_on_the_results": {"notes": ["The mean ε₁ first rises through zero at 0.93 eV, but with an ε₂ of 24 that is too damped to count as a plasmon. The lowest zero that is sharp, or has little loss, is the plasmon at 9.91 eV.", "Up to 8 eV, the mean ε₂ of the transitions between bands has local peaks of 28 at 1.7 eV and 30 at 3.0 eV. It is already over 1 at 0.3 eV, the lowest energy that is looked at, so no onset is given. A clear window, in which it stays under 1 just above the plasmon, is looked for only where the plasmon lies under 5 eV.", "Between 0.5 and 5 eV, a small sphere of it in water absorbs with its most prominent peak at 1.14 eV, where its cross-section for each volume is 5.5 μm² per μm³ and ε is 5.8 + 17i. By 5 eV that cross-section has risen further, to 47. The sphere's plasmon needs ε₁ near −3.5 and a small ε₂."]}, "run_times": {"this_property": ["r²SCAN single point with independent-particle optics (9 atoms, 8×8×8 k-mesh, 80 empty bands, k·p interpolation between the k-points): 8.7 min on 4 vCPUs (AMD EPYC)."]}}